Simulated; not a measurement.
{"formula": "K3ScSb2O6", "space_group": "P-3m1", "property": "refractive index and optical absorption", "method": {"name": "r²SCAN by independent particles, moved to HSE06's gap, without excitons, local fields, phonons or spin–orbit coupling", "program": "dft", "known_error": "In our tests on 54 crystals with direct gaps over 1.2 eV, it missed the refractive index measured below the gap by 3% on average, while Abbe numbers were about a quarter too high, and absorption near the edge was often only half the measured."}, "notes": ["Local fields, which are strong in a molecule or a molecular ion, would lower the index most along its bonds, and can halve the birefringence. If p, d or f levels of Sb form a band edge, spin–orbit coupling mixes them, which can shrink the spread between polarisations.", "The onsets share the error of HSE06's gap. In our tests on 31 oxides and halides of Zn, Cd, Ga, In, Ge, Sn or Sb, HSE06's gap was nearly always narrower than the measured one, by 0.55 eV on average.", "The remaining notes are on the crystal's structure and ground state.", "The gap in r²SCAN is typically 20 to 30% too narrow, by our tests."], "caution": "Some of these results are doubtful; see the notes after them.", "values": {"refractive_index_at_long_wavelengths": 1.9, "electronic_permittivity": 3.63, "refractive_index_at_589_nm": 1.97, "refractive_index_at_589_nm_by_polarisation": {"across c": 2.0, "along c": 1.89}, "birefringence_at_long_wavelengths": 0.087, "birefringence_at_589_nm": 0.109, "abbe_number": 20, "onset_of_direct_absorption_at_1_per_μm_eV": 4.09, "onset_above_band_gap_eV": 0.41, "onset_of_direct_absorption_at_10_per_μm_eV": 4.35, "direct_absorption_at_589_nm_per_μm": 0, "efficiency_of_an_ideal_solar_cell_0.5_μm_thick_by_direct_absorption_percent": 0.0}, "structure": {"cell": {"a": 5.884, "c": 7.002}, "sites": [["K", "1a", 0, 0, 0], ["K", "2d", "1/3", "2/3", 0.3512], ["Sc", "1b", 0, 0, 0.5], ["Sb", "2d", "1/3", "2/3", 0.8139], ["O", "6i", 0.1675, 0.8325, 0.6805]], "relaxed_in": "r²SCAN", "starting_structure": "a calculated one from the Alexandria database"}, "ground_state": {"method": "r²SCAN", "program": "dft", "energy_above_hull_meV_per_atom": 0, "magnetic_order": "none"}, "notes_on_the_results": {"notes": ["Every transition is moved up by 0.70 eV, which makes the least direct gap 4.09 eV, as in HSE06. The band gap in HSE06 is 3.69 eV, and without phonons nothing is absorbed between the two.", "The transition across r²SCAN's least direct gap, at Γ, is allowed: its Kane energy 2|p|²/m is 3.33 eV, as a mean over polarisations (5.0 across c and 0.00 along c). That is summed over the 2 transitions within about 0.03 eV of the lowest.", "Some polarisation reaches 1 per μm at 4.09 eV, and at 4.43 eV all of them do, a spread of 0.33 eV. By axis, it is first reached at 4.09 eV across c and 4.43 eV along c.", "Up to 11 eV, the mean ε₂, smoothed by 0.1 eV, has peaks of 3.7 at 4.6 eV, 4.4 at 7.4 eV and 2.2 at 9.1 eV.", "Spin–orbit coupling, which is left out, narrows the least direct gap by 0.06 eV, and may move the onsets by as much."]}, "run_times": {"this_property": ["HSE06 single point with band energies (12 atoms, 36 k-points, bands at 3 k-points): 26 s on 16 vCPUs (Intel Xeon).", "r²SCAN single point with independent-particle optics (12 atoms, 100 k-points, 100 bands, k·p interpolation between the k-points): 50 s on 4 vCPUs (Intel Xeon).", "r²SCAN single point with independent-particle optics (12 atoms, 100 k-points, 1 k-point for the optics, 26 empty bands): 17 s on 4 vCPUs (Intel Xeon).", "Together these used 11 vCPU-minutes."]}}